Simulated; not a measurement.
{"formula": "CsVO2(SeO3)", "space_group": "P2_1", "property": "band gap", "method": {"name": "HSE06, without phonons or spin–orbit coupling, but for the values that name the coupling", "program": "dft"}, "notes": ["Coordinates of k are in the reciprocal axes of the conventional cell."], "values": {"band_gap_eV": 4.5, "gap_type": "indirect, but nearly direct", "valence_top_at": "zone-boundary point k = (0.5, 0, −0.5)", "conduction_bottom_at": "zone-boundary point k = (0.5, 0, 0)", "least_direct_gap_eV": 4.53, "least_direct_gap_at": "zone-boundary point k = (0.5, 0, 0)", "band_gap_with_spin_orbit_eV": 4.5}, "structure": {"cell": {"a": 7.916, "b": 7.909, "c": 9.495, "beta": 92.67}, "sites": [["Cs", "2a", 0.0924, 0, 0.1338], ["Cs", "2a", 0.3779, 0.2345, 0.6089], ["V", "2a", 0.0802, 0.5425, 0.2691], ["V", "2a", 0.4291, 0.6758, 0.7643], ["Se", "2a", 0.1191, 0.7435, 0.5533], ["Se", "2a", 0.3823, 0.4643, 0.0715], ["O", "2a", 0.0043, 0.1035, 0.5428], ["O", "2a", 0.0282, 0.3092, 0.334], ["O", "2a", 0.0668, 0.1341, 0.8275], ["O", "2a", 0.1872, 0.4048, 0.1267], ["O", "2a", 0.2233, 0.5982, 0.6616], ["O", "2a", 0.2422, 0.6715, 0.2896], ["O", "2a", 0.3301, 0.5034, 0.9002], ["O", "2a", 0.4189, 0.8626, 0.6876], ["O", "2a", 0.4224, 0.0715, 0.3083], ["O", "2a", 0.4727, 0.2658, 0.0587]], "relaxed_in": "r²SCAN", "starting_structure": "a calculated one from the Materials Project"}, "ground_state": {"method": "r²SCAN", "program": "dft", "energy_above_hull_meV_per_atom": 0, "band_gap_eV": 3.36, "magnetic_order": "none"}, "notes_on_the_results": {"notes": ["Spin–orbit coupling doesn't change the gap in r²SCAN on this structure, and so is taken not to change HSE06's."], "on_the_method": {"known_error": "In our tests on 35 oxides of early transition metals to which it gave over 4 eV, HSE06's gap was always wider than the measured one, mostly an edge of absorption, by 1.0 eV on average."}}, "run_times": {"this_property": ["HSE06 single point with band energies (32 atoms, 8 k-points, bands at 5 k-points): 51 s on 16 vCPUs (AMD EPYC).", "r²SCAN+SOC single point with band energies (32 atoms, 3×3×3 k-mesh, with a search for the band edges over many further k-points): 2.9 min on 16 vCPUs (AMD EPYC).", "Together these used 59 vCPU-minutes.", "Of these, the runs added for a study of the band edges with spin–orbit coupling (methods run: r²SCAN+SOC) used 46 vCPU-minutes.", "A calculation may also rest on runs that weren't added for it."]}}